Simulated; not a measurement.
{"title": "On MnCl₂(10-14), one Mn atom takes 1 CH₃COO in exchange for the surface's halide", "sort": "ligand exchange", "process": "A model of a step in thermal atomic layer etching. Materials and reagents are varied systematically, so this pair needn't be a known or workable etch.", "surface": "MnCl₂(10-14). The reacting atom is one of the top Mn atoms, chosen for its low coordination. It starts with 5 Cl as neighbours, of which no Cl is terminal.", "notation": "Each energy is that of its equation's right side less the left, so it's negative where energy is released. What isn't in square brackets is a gas.", "series": [{"series": "On chlorides, heavier halides and chlorinated surfaces, a metal atom takes 1 CH₃COO in exchange for the surface's halide", "what_changes": "the surface", "here": "MnCl₂(10-14)"}, {"series": "On the (10-14) face of a dichloride of the CdCl₂ type, a metal atom takes 1 CH₃COO in exchange for the surface's halide", "what_changes": "the compound", "here": "MnCl₂"}, {"series": "On MnCl₂(10-14), one Mn atom takes 1 of an anionic ligand in exchange for the surface's halide", "what_changes": "the ligand", "here": "CH₃COO"}, {"series": "On MnCl₂(10-14), one Mn atom takes one CH₃COO after another", "what_changes": "their number", "here": 1}], "method": {"slab": "The slab was cut from the crystal, at r²SCAN+rVV10's lattice, as a stoichiometric and nonpolar one whose ending the learned potential PET-MAD chose. Both its sides were relaxed in r²SCAN+rVV10 before its lowest atoms were held. Its ions start in high spin, all parallel. The searches for lower electronic states keep that order, and no Hubbard U is used. For this record DFT relaxed all but the 18 held atoms of the slab's 72 (Mn₂₄Cl₄₈), in a periodic cell of 13.15 by 13.15 Å at 66° (1.58 nm²) that is 27.5 Å high.", "dft": "Plane-wave PAW DFT in our DFT code, with a cutoff of 570 eV (around which the plane waves fade out), the Γ point alone, Gaussian smearing of 0.02 eV and a dipole correction. Each gas is one molecule in a box, at the same cutoff. Structures were converged on r²SCAN+rVV10's own forces, to 0.03 eV/Å unless a doubt says otherwise, by our optimiser, in which a learned potential only chooses the next point. Each energy is then a single point with a search for lower electronic states, magnetic ones included. The values in HSE06-D3(BJ), rev-vdW-DF2, RPBE and ωB97M-V are such single points on r²SCAN+rVV10's structures, and not those methods' own minima or saddles. RPBE has no dispersion term, so can put a state that dispersion binds, as it does a large adsorbed molecule, far too high.", "search": "Each changed surface was searched with the potential PET-MAD-S 1.6, learned from r²SCAN without spin, with D3(BJ) added, in 144 to 480 relaxations from random starts, short hot dynamics, ligands placed anew and hops of anions. That potential was shown Mg in place of Mn. The lowest forms were then annealed and ranked again by a second learned potential, for further starts. Only forms in which every ligand is whole and bonded to the reacting atom, and no other metal atom has moved by over 1.6 Å, were counted. Those counts include a deeper search, from new starts and with more moves of anions, for the surface without its Mn atom and 2 Cl. The vacancy was also searched without the limit on moves, which gained 0.1 eV at most. Molecules' shapes and spins were searched with the learned potential OrbMol-v2. DFT relaxed the lowest one or few of each, and its own lowest is given. A lower form may exist.", "crystal": "The bulk crystal is MnCl₂ in the space group R-3m, relaxed in r²SCAN+rVV10, with a 7×7×7 mesh of k-points. It starts as a ferromagnet, and its largest moment in μB ends at 4.6 in HSE06-D3(BJ), 4.6 in RPBE, 4.5 in rev-vdW-DF2, 4.6 in r²SCAN+rVV10 and 4.6 in ωB97M-V."}, "known_errors": ["This sort missed our check against the temperatures at which chlorosilanes and TiCl₄ begin to etch fluoride powders, which tests only an order. Over 17 cases, the energy of an atom's whole removal from one flat face in r²SCAN+rVV10 put 28 of 38 like pairs (74%) in the measured order, where the mark was 75% and chance gives 50%. Those cases rest on seven slabs, and no other ligand or sort of surface was tested.", "A search with twice the effort and another seed led DFT to a form of one of the changed surfaces over 0.1 eV lower in 11 of 46 repeated cases (by up to 1.33 eV). Those repeats were made without any deeper search. On halides, slabs with 1.5 to 2.1 times the atoms changed 12 cases' energies by 0.076 eV on average (2.1% of their mean size), and by at most 0.22. VASP, on the same structures and where it found the same total moments, changed 26 cases' energies by 0.035 eV on average (1.3% of their mean size), and by at most 0.18. A finer k-mesh changed 24 cases' energies by 0.007 eV on average (0.2% of their mean size), and by at most 0.08.", "With two or more ligands on the atom, one search alone can miss a far lower form. ", "Molecules and crystals passed our check of the changes between like cases, against measured or tabulated enthalpies, which include the vibrations that these energies lack. r²SCAN+rVV10's mean errors, with their shares of the enthalpies' mean size, were 0.17 eV (5%) for 19 sublimations of halides, 0.10 eV (9%) for 13 gaseous dimers and adducts, 0.31 eV (33%) for 9 gas reactions that each exchange two to four F for Cl (half of it from InF₃ alone) and 0.33 eV (35%) for 4 reactions that form gaseous acetylacetonates. In the first two groups its values mostly lie above the enthalpies. On r²SCAN+rVV10's structures the four shares were 4, 8, 50 and 52% in HSE06-D3(BJ); 11, 10, 39 and 46% in rev-vdW-DF2; 43, 42, 41 and 53% in RPBE; 4, 5, 35 and 24% in ωB97M-V.", "Energies are electronic ones, extrapolated to no smearing, with no zero-point, thermal or entropy terms and no spin–orbit coupling. They hold for this slab and coverage, and the slab's size wasn't varied for this case.", "These are differences between minima. No barrier was calculated, nor any decomposition of the ligands, and each gas is the one written molecule, though some would condense or form larger ones."], "values": [{"quantity": "energy to take up the last ligand from its acid", "definition": "[the starting surface] + CH₃COOH → [the surface with 1 CH₃COO on its Mn atom and 1 Cl fewer] + HCl", "eV": {"r²SCAN+rVV10": 0.03, "HSE06-D3(BJ)": 0.15, "rev-vdW-DF2": 0.1, "RPBE": 0.58, "ωB97M-V": 0.04}, "agreement": "The 4 methods with dispersion agree on the sign, and span 0.12 eV."}, {"quantity": "energy for the atom to leave with its ligands", "definition": "[the surface with 1 CH₃COO on its Mn atom and 1 Cl fewer] → [the surface without its Mn atom and 2 Cl] + MnCl(CH₃COO)", "eV": {"r²SCAN+rVV10": 2.94, "HSE06-D3(BJ)": 3.05, "rev-vdW-DF2": 2.41, "RPBE": 0.79, "ωB97M-V": 3.17}, "agreement": "The 4 methods with dispersion agree on the sign, and span 0.76 eV, or 26% of r²SCAN+rVV10's value. RPBE, without dispersion, has the same sign as r²SCAN+rVV10."}, {"quantity": "energy for the atom to leave as its plain halide", "definition": "[the starting surface] → [the surface without its Mn atom and 2 Cl] + MnCl₂", "eV": {"r²SCAN+rVV10": 2.81, "HSE06-D3(BJ)": 3.01, "rev-vdW-DF2": 2.31, "RPBE": 1.07, "ωB97M-V": 3.09}, "agreement": "The 4 methods with dispersion agree on the sign, and span 0.78 eV, or 28% of r²SCAN+rVV10's value. RPBE, without dispersion, has the same sign as r²SCAN+rVV10."}, {"quantity": "energy of the whole removal from this site", "definition": "[the starting surface] + CH₃COOH → [the surface without its Mn atom and 2 Cl] + MnCl(CH₃COO) + HCl", "eV": {"r²SCAN+rVV10": 2.97, "HSE06-D3(BJ)": 3.21, "rev-vdW-DF2": 2.51, "RPBE": 1.37, "ωB97M-V": 3.21}, "agreement": "The 4 methods with dispersion agree on the sign, and span 0.70 eV, or 24% of r²SCAN+rVV10's value. RPBE, without dispersion, has the same sign as r²SCAN+rVV10."}, {"quantity": "energy of the whole removal from the bulk crystal", "definition": "[one Mn atom's share of the bulk crystal] + CH₃COOH → MnCl(CH₃COO) + HCl", "eV": {"r²SCAN+rVV10": 2.45, "HSE06-D3(BJ)": 2.6, "rev-vdW-DF2": 2.09, "RPBE": 1.16, "ωB97M-V": 2.59}, "agreement": "The 4 methods with dispersion agree on the sign, and span 0.51 eV, or 21% of r²SCAN+rVV10's value. RPBE, without dispersion, has the same sign as r²SCAN+rVV10."}], "states": {"about": "All of these are r²SCAN+rVV10's, unless a key names another method. An atom's number is its place in the cell, and a bonded neighbour is any atom within about 1.3 times the sum of the covalent radii. Atoms' moments are Hirshfeld's. A slab's gap and edges are those of the whole thin slab at its k-points, surface states and underside included, so they aren't the material's own. Where a molecule has no bound empty level, its LUMO is a state of its box. The dipole is the whole cell's, and is positive where its positive end is on top. Numbers differ from state to state. Positions are those of the reacting atom, its ligands and their bonded neighbours, or of the atoms around a vacancy, with the vacuum along +z.", "each": [{"state": "the starting surface", "formula": "Mn₂₄Cl₄₈", "bonded_neighbours_Å": {"Mn10": "Cl62 2.41, Cl61 2.41, Cl28 2.46, Cl59 2.59, Cl60 2.59"}, "bonds_that_tie_it_to_the_surface_Å": {"Mn10": [2.41, 2.41, 2.46, 2.59, 2.59]}, "bader_charges_e": {"Mn10": 1.41}, "moments_muB": {"cell": 120.0, "Mn10": 4.63, "sizes on the other Mn": "4.61 to 4.63"}, "gap_eV": {"r²SCAN+rVV10": 2.5, "HSE06-D3(BJ)": 4.2}, "band_edges_from_the_vacuum_eV": {"r²SCAN+rVV10": {"highest_filled": -6.2, "lowest_empty": -3.71}, "HSE06-D3(BJ)": {"highest_filled": -7.09, "lowest_empty": -2.89}}, "dipole_e_Å": 0.0, "positions_Å": "Mn10 12.88 0.41 13.81; Cl28 13.06 0.14 11.37; Cl59 15.41 -0.12 13.95; Cl60 12.34 -2.12 13.95; Cl61 13.61 2.65 14.31; Cl62 10.54 0.65 14.31"}, {"state": "the surface with 1 CH₃COO on its Mn atom and 1 Cl fewer", "formula": "Mn₂₄C₂H₃O₂Cl₄₇", "other_starts_relaxed_by_dft_lie_higher_by_eV": [0.23, 0.34], "bonded_neighbours_Å": {"Mn10": "O75 2.21, Cl60 2.39, Cl61 2.40, Cl28 2.43, Cl59 2.62"}, "bonds_that_tie_it_to_the_surface_Å": {"Mn10": [2.39, 2.4, 2.43, 2.62]}, "ligands'_bonds_to_metal_atoms_Å": ["CH₃COO: O72–Mn22 2.06, O75–Mn10 2.21, O75–Mn23 2.14"], "rise_from_its_starting_place_Å": -0.16, "bader_charges_e": {"Mn10": 1.43, "O72": -1.26, "O75": -1.33, "sum over the ligands": -0.77}, "moments_muB": {"cell": 120.0, "Mn10": 4.61, "sizes on the other Mn": "4.60 to 4.63"}, "gap_eV": {"r²SCAN+rVV10": 2.45, "HSE06-D3(BJ)": 4.2}, "band_edges_from_the_vacuum_eV": {"r²SCAN+rVV10": {"highest_filled": -5.96, "lowest_empty": -3.51}, "HSE06-D3(BJ)": {"highest_filled": -6.9, "lowest_empty": -2.7}}, "dipole_e_Å": 0.16, "positions_Å": "Mn10 12.81 0.41 13.65; Mn22 16.12 2.45 14.06; Mn23 15.52 -0.35 11.57; Cl28 13.01 0.12 11.25; Cl59 12.25 -2.14 13.91; Cl60 13.68 2.53 14.33; Cl61 10.49 0.68 14.21; O72 16.22 0.66 15.09; C73 15.50 -0.30 14.77; C74 15.23 -1.40 15.74; O75 14.89 -0.34 13.62; H76 16.08 -1.51 16.41; H77 14.36 -1.10 16.34; H78 15.00 -2.33 15.23"}, {"state": "CH₃COOH", "formula": "C₂H₄O₂", "bonded_neighbours_Å": {"H1": "O2 0.97"}, "bader_charges_e": {"H1": 0.59, "O5": -1.23}}, {"state": "HCl", "formula": "HCl", "bonded_neighbours_Å": {"H1": "Cl2 1.28"}, "bader_charges_e": {"H1": 0.29, "Cl2": -0.29}}, {"state": "the surface without its Mn atom and 2 Cl", "formula": "Mn₂₃Cl₄₆", "bonded_neighbours_Å": {"Cl27": "Mn22 2.41, Mn23 2.41", "Cl58": "Mn21 2.30, Mn22 2.53", "Cl59": "Mn14 2.30, Mn23 2.53", "Mn22": "Cl27 2.41, Cl58 2.53, Cl52 2.53, Cl57 2.61, Cl48 2.61, Cl46 2.66", "Mn23": "Cl27 2.41, Cl59 2.53, Cl52 2.53, Cl44 2.61, Cl55 2.61, Cl50 2.66", "Mn21": "Cl58 2.30, Cl63 2.35, Cl57 2.43, Cl56 2.44", "Mn14": "Cl59 2.30, Cl60 2.35, Cl44 2.43, Cl45 2.44"}, "moments_muB": {"cell": 115.0, "sizes on the other Mn": "4.60 to 4.63"}, "gap_eV": {"r²SCAN+rVV10": 2.47, "HSE06-D3(BJ)": 4.17}, "dipole_e_Å": 0.17, "positions_Å": "Mn14 9.83 -2.12 13.86; Mn21 16.43 2.19 13.86; Mn22 15.44 -0.28 11.58; Mn23 12.49 -2.21 11.58; Cl27 13.07 0.13 11.41; Cl58 15.49 0.10 14.08; Cl59 12.12 -2.10 14.08"}, {"state": "MnCl(CH₃COO)", "formula": "MnC₂H₃O₂Cl", "bonded_neighbours_Å": {"Mn1": "O3 2.06, O6 2.07, Cl2 2.18, C4 2.40"}, "bader_charges_e": {"Mn1": 1.4, "Cl2": -0.68, "O3": -1.26, "O6": -1.25}, "moments_muB": {"molecule": 5.0, "Mn1": 4.7, "Cl2": 0.13}, "homo_lumo_gap_eV": {"r²SCAN+rVV10": 3.09, "HSE06-D3(BJ)": 4.66}, "positions_Å": "Mn1 8.31 7.13 8.37; Cl2 8.48 6.04 6.49; O3 7.36 7.36 10.19; C4 8.14 8.34 10.44; C5 8.03 9.06 11.74; O6 9.02 8.66 9.58; H7 6.99 9.30 11.94; H8 8.37 8.40 12.54; H9 8.64 9.96 11.73"}, {"state": "MnCl₂", "formula": "MnCl₂", "bonded_neighbours_Å": {"Mn1": "Cl2 2.16, Cl3 2.16"}, "bader_charges_e": {"Mn1": 1.31, "Cl3": -0.66}, "moments_muB": {"molecule": 5.0, "Mn1": 4.75, "Cl2": 0.13, "Cl3": 0.13}}]}, "run_times": ["r²SCAN+rVV10 relaxation in our DFT code, with the learned potential PET-MAD choosing the steps, 7 runs (69 to 78 atoms): 179 to 1,068 s each on 16 vCPUs (AMD EPYC, Intel Xeon).", "r²SCAN+rVV10 single point in our DFT code, with a search for lower electronic states, 6 runs (69 to 78 atoms): 123 to 556 s each on 16 vCPUs (AMD EPYC, Intel Xeon, Intel Xeon 6975P-C, Intel Xeon Platinum 8259CL).", "search for low forms with the learned potential PET-MAD and D3(BJ), 5 runs (69 to 78 atoms): 584 to 1,474 s each on 16 vCPUs (AMD EPYC, Intel Xeon).", "search for low forms with the learned potential PET-MAD and D3(BJ) (72 atoms): 858 s on 32 vCPUs (AMD EPYC).", "rev-vdW-DF2 single point in our DFT code, with a search for lower electronic states, 4 runs (69 to 78 atoms): 45 to 205 s each on 16 vCPUs (AMD EPYC, Intel Xeon Platinum 8488C).", "RPBE single point in our DFT code, with a search for lower electronic states, 4 runs (69 to 78 atoms): 33 to 147 s each on 16 vCPUs (AMD EPYC, Intel Xeon Platinum 8259CL).", "HSE06-D3(BJ) single point in our DFT code, with a search for lower electronic states, 3 runs (69 to 72 atoms): 20 to 24 s each on one H200.", "ωB97M-V single point in our DFT code, with a search for lower electronic states, 2 runs (69 to 72 atoms): 53 to 66 s each on one H200.", "anneals by molecular dynamics, and relaxations with a learned potential, and not DFT, 3 runs (69 to 78 atoms): 101 to 120 s each on one shared H100.", "HSE06-D3(BJ) single point in our DFT code, with a search for lower electronic states (78 atoms): 33 s on one H100.", "ωB97M-V single point in our DFT code, with a search for lower electronic states, 2 runs (69 to 78 atoms): 62 to 72 s each on one H100.", "search for a molecule's low forms with the learned potential OrbMol-v2, 4 runs (2 to 9 atoms): 9 to 63 s each on 8 vCPUs (AMD EPYC, Intel Xeon).", "r²SCAN+rVV10 relaxation of a molecule in our DFT code, with the learned potential OrbMol-v2 choosing the steps, 4 runs (2 to 9 atoms): 13 to 121 s each on 16 vCPUs (AMD EPYC).", "r²SCAN+rVV10 single point of a molecule in our DFT code, with a search for lower electronic states, 3 runs (2 to 8 atoms): 37 to 61 s each on 8 vCPUs (AMD EPYC).", "rev-vdW-DF2 single point of a molecule in our DFT code, with a search for lower electronic states, 3 runs (2 to 8 atoms): 21 to 35 s each on 8 vCPUs (AMD EPYC).", "RPBE single point of a molecule in our DFT code, with a search for lower electronic states, 3 runs (2 to 8 atoms): 9 to 20 s each on 8 vCPUs (AMD EPYC).", "HSE06-D3(BJ) single point of a molecule in our DFT code, with a search for lower electronic states, 2 runs (2 to 8 atoms): 17 to 28 s each on 8 vCPUs (AMD EPYC).", "ωB97M-V single point of a molecule in our DFT code, with a search for lower electronic states, 2 runs (2 to 8 atoms): 60 to 117 s each on 8 vCPUs (AMD EPYC).", "r²SCAN+rVV10 single point of a molecule in our DFT code, with a search for lower electronic states (9 atoms): 120 s on 16 vCPUs (Intel Xeon 6975P-C).", "rev-vdW-DF2 single point of a molecule in our DFT code, with a search for lower electronic states (9 atoms): 68 s on 16 vCPUs (Intel Xeon).", "RPBE single point of a molecule in our DFT code, with a search for lower electronic states (9 atoms): 46 s on 16 vCPUs (Intel Xeon).", "HSE06-D3(BJ) single point of a molecule in our DFT code, with a search for lower electronic states (9 atoms): 15 s on one H100.", "ωB97M-V single point of a molecule in our DFT code, with a search for lower electronic states (9 atoms): 24 s on one H100.", "HSE06-D3(BJ) single point of a molecule in our DFT code, with a search for lower electronic states (3 atoms): 15 s on one H200.", "ωB97M-V single point of a molecule in our DFT code, with a search for lower electronic states (3 atoms): 23 s on one H200.", "r²SCAN+rVV10 single point of the bulk crystal in our DFT code, with a search for lower electronic states (3 atoms): 7 s on 16 vCPUs (AMD EPYC).", "rev-vdW-DF2 single point of the bulk crystal in our DFT code, with a search for lower electronic states (3 atoms): 6 s on 16 vCPUs (AMD EPYC).", "RPBE single point of the bulk crystal in our DFT code, with a search for lower electronic states (3 atoms): 6 s on 16 vCPUs (AMD EPYC).", "HSE06-D3(BJ) single point of the bulk crystal in our DFT code, with a search for lower electronic states (3 atoms): 14 s on one H100.", "ωB97M-V single point of the bulk crystal in our DFT code, with a search for lower electronic states (3 atoms): 23 s on one H200."]}